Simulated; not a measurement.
{"formula": "La6NiGe2S14", "space_group": "P3", "property": "phonon spectrum", "method": {"name": "harmonic phonons by finite displacements in r²SCAN", "program": "The DFT code for the forces and phonopy 4.13 for the interpolation, with our own scripts for the force constants and sums", "known_error": "In our tests of r²SCAN on magnetic insulators, mostly with a U, the highest optical frequency at Γ, without any longitudinal shift, was typically 1% from the measured one and at worst 35% (17 crystals), and the entropy, which lacks the spins' part, up to 22% too low (4)."}, "notes": ["The force constants are from frozen waves at 4 distinct wavevectors, on a superlattice that is at least 11 Å across.", "The LO–TO splitting is from Born charges and ε∞ found by perturbation theory with PBEsol+U, on the crystal as relaxed in PBEsol+U, with a U of 6.2 eV on Ni, so the longitudinal modes and the highest frequency are less sure than the rest.", "The optical frequencies at Γ are without the shift of the longitudinal modes.", "The sums over the modes are given whether or not the crystal survives to each temperature, and leave out anharmonicity, thermal expansion and the spins' part.", "An instability between the calculated wavevectors could be missed, as could a weak one to a uniform strain.", "The Debye temperature is that of a Debye spectrum with the same mean frequency, and can lie far from the usual one, which rests on the sound waves.", "The dispersion's lines are in the reciprocal axes of the conventional cell, and run from Γ up to the wave that doubles the primitive cell. A point with * is interpolated, which is least sure for the lowest branches, and can make a real mode imaginary. At ζ = 0 the longitudinal modes have their shift for that direction.", "The remaining notes are on the crystal's structure and ground state.", "r²SCAN can choose the wrong magnetic order, or give one to a crystal that really has none."], "caution": "The crystal's structure or ground state is in some doubt; see the notes after the results.", "values": {"has_imaginary_modes": false, "highest_frequency_cm-1": 434, "optical_frequencies_at_gamma_cm-1": [53, 72, 72, 77, 77, 84, 86, 86, 86, 99, 104, 104, 108, 108, 116, 116, 120, 120, 120, 126, 135, 135, 144, 150, 150, 152, 160, 160, 162, 171, 171, 172, 172, 180, 180, 188, 193, 196, 207, 207, 208, 208, 211, 217, 217, 240, 245, 254, 255, 255, 256, 259, 259, 280, 299, 299, 305, 305, 364, 366, 371, 371, 386, 386, 424, 426], "highest_longitudinal_frequency_at_gamma_cm-1": 434, "frequencies_at_zone_boundary_cm-1": {"M": [42, 43, 48, 52, 67, 72, 76, 78, 82, 88, 88, 91, 94, 96, 100, 103, 107, 110, 113, 119, 120, 122, 130, 136, 137, 148, 150, 150, 154, 159, 160, 167, 170, 172, 173, 176, 178, 180, 189, 190, 196, 206, 208, 209, 211, 216, 217, 220, 244, 245, 248, 250, 257, 258, 262, 280, 287, 302, 302, 306, 317, 364, 366, 372, 384, 387, 390, 424, 426], "L": [59, 60, 66, 69, 71, 73, 76, 79, 82, 86, 88, 94, 95, 98, 100, 109, 113, 115, 115, 120, 121, 125, 131, 133, 138, 146, 149, 152, 157, 159, 159, 167, 167, 174, 175, 178, 179, 181, 183, 190, 194, 205, 207, 213, 214, 216, 216, 233, 243, 247, 248, 251, 254, 261, 266, 272, 278, 302, 303, 308, 309, 366, 367, 376, 377, 380, 381, 429, 431], "A": [60, 60, 66, 66, 74, 74, 78, 78, 80, 82, 87, 98, 99, 99, 101, 104, 104, 117, 117, 117, 122, 122, 128, 134, 134, 152, 152, 152, 161, 161, 162, 166, 166, 172, 172, 174, 182, 183, 183, 189, 194, 204, 204, 216, 216, 217, 217, 228, 245, 252, 252, 256, 259, 262, 262, 264, 276, 301, 301, 307, 307, 366, 368, 376, 376, 380, 380, 429, 431]}, "dispersion_cm-1": {"(ζ, 0, 0)": {"ζ = 0": [0, 0, 0, 53, 71, 71, 77, 77, 84, 86, 86, 86, 99, 104, 104, 108, 108, 116, 117, 120, 120, 121, 126, 135, 142, 144, 150, 150, 152, 160, 160, 162, 171, 171, 172, 179, 180, 188, 189, 193, 196, 207, 207, 208, 209, 211, 217, 219, 240, 245, 254, 255, 256, 259, 259, 280, 281, 299, 300, 305, 319, 364, 366, 371, 385, 386, 387, 424, 426], "ζ = 1/4*": [24, 26, 42, 54, 68, 70, 74, 76, 80, 87, 89, 90, 99, 101, 102, 107, 107, 113, 116, 118, 120, 122, 127, 136, 140, 144, 149, 152, 156, 158, 160, 162, 170, 171, 173, 178, 178, 186, 189, 191, 196, 206, 207, 208, 210, 214, 217, 220, 241, 245, 251, 253, 257, 258, 261, 280, 285, 301, 302, 305, 318, 364, 366, 371, 384, 387, 389, 424, 426], "ζ = 1/2": [42, 43, 48, 52, 67, 72, 76, 78, 82, 88, 88, 91, 94, 96, 100, 103, 107, 110, 113, 119, 120, 122, 130, 136, 137, 148, 150, 150, 154, 159, 160, 167, 170, 172, 173, 176, 178, 180, 189, 190, 196, 206, 208, 209, 211, 216, 217, 220, 244, 245, 248, 250, 257, 258, 262, 280, 287, 302, 302, 306, 317, 364, 366, 372, 384, 387, 390, 424, 426]}, "(ζ, ζ, 0)": {"ζ = 0": [0, 0, 0, 53, 71, 71, 77, 77, 84, 86, 86, 86, 99, 104, 104, 108, 108, 116, 117, 120, 120, 121, 126, 135, 142, 144, 150, 150, 152, 160, 160, 162, 171, 171, 172, 179, 180, 188, 189, 193, 196, 207, 207, 208, 209, 211, 217, 219, 240, 245, 254, 255, 256, 259, 259, 280, 281, 299, 300, 305, 319, 364, 366, 371, 385, 386, 387, 424, 426], "ζ = 1/3*": [43, 53, 54, 55, 58, 60, 78, 83, 84, 88, 89, 91, 96, 97, 98, 100, 108, 108, 109, 120, 120, 120, 131, 135, 142, 143, 148, 150, 158, 159, 163, 164, 167, 174, 174, 177, 180, 180, 183, 191, 196, 206, 209, 210, 210, 216, 218, 219, 245, 247, 247, 249, 257, 258, 260, 279, 290, 302, 303, 310, 311, 364, 366, 371, 385, 388, 389, 424, 426], "ζ = 1/2": [42, 43, 48, 52, 67, 72, 76, 78, 82, 88, 88, 91, 94, 96, 100, 103, 107, 110, 113, 119, 120, 122, 130, 136, 137, 148, 150, 150, 154, 159, 160, 167, 170, 172, 173, 176, 178, 180, 189, 190, 196, 206, 208, 209, 211, 216, 217, 220, 244, 245, 248, 250, 257, 258, 262, 280, 287, 302, 302, 306, 317, 364, 366, 372, 384, 387, 390, 424, 426]}, "(0, 0, ζ)": {"ζ = 0": [0, 0, 0, 55, 71, 71, 77, 77, 84, 86, 86, 87, 101, 104, 104, 108, 108, 116, 116, 120, 120, 120, 133, 135, 135, 144, 150, 150, 160, 160, 162, 171, 171, 172, 172, 180, 180, 183, 188, 195, 202, 207, 207, 208, 208, 211, 217, 217, 245, 250, 255, 255, 255, 259, 259, 272, 281, 299, 299, 305, 305, 364, 366, 371, 371, 386, 386, 426, 434], "ζ = 1/4*": [38, 40, 60, 64, 67, 68, 76, 77, 79, 84, 85, 93, 101, 101, 103, 105, 108, 115, 119, 122, 123, 124, 133, 133, 134, 146, 150, 151, 159, 160, 163, 167, 171, 172, 174, 178, 179, 179, 187, 189, 197, 208, 208, 209, 211, 214, 219, 221, 246, 252, 254, 255, 256, 260, 262, 268, 279, 299, 302, 305, 306, 364, 367, 372, 374, 383, 384, 427, 433], "ζ = 1/2": [60, 60, 66, 66, 74, 74, 78, 78, 80, 82, 87, 98, 99, 99, 101, 104, 104, 117, 117, 117, 122, 122, 128, 134, 134, 152, 152, 152, 161, 161, 162, 166, 166, 172, 172, 174, 182, 183, 183, 189, 194, 204, 204, 216, 216, 217, 217, 228, 245, 252, 252, 256, 259, 262, 262, 264, 276, 301, 301, 307, 307, 366, 368, 376, 376, 380, 380, 429, 431]}}, "density_of_states": {"bin_width_cm-1": 25, "percent_of_modes": [0, 2, 7, 11, 12, 7, 12, 9, 9, 5, 7, 2, 6, 0, 4, 5, 0, 3]}, "mean_frequency_cm-1": 192, "mean_frequency_by_element_cm-1": {"La": 109, "Ni": 126, "Ge": 214, "S": 229}, "debye_temperature_of_the_mean_frequency_K": 368, "widest_gap_cm-1": 45, "branch_groups": [{"branches": 48, "range_cm-1": [0, 233], "kinetic_energy_percent": {"S": 50, "La": 36}}, {"branches": 9, "range_cm-1": [240, 290], "kinetic_energy_percent": {"S": 92}}, {"branches": 4, "range_cm-1": [298, 319], "kinetic_energy_percent": {"S": 95}}, {"branches": 6, "range_cm-1": [364, 390], "kinetic_energy_percent": {"S": 78, "Ge": 21}}, {"branches": 2, "range_cm-1": [424, 434], "kinetic_energy_percent": {"S": 70, "Ge": 30}}], "zero_point_energy_meV_per_atom": 35.6, "vibrational_free_energy_meV_per_atom": {"50 K": 35, "100 K": 32, "200 K": 14, "298 K": -14, "600 K": -141, "1000 K": -369}, "vibrational_entropy_J_per_K_mol_atoms": {"50 K": 3.2, "100 K": 10.4, "200 K": 22.8, "298 K": 31.6, "600 K": 48.2, "1000 K": 60.8}, "isochoric_heat_capacity_J_per_K_mol_atoms": {"50 K": 6.5, "100 K": 14.4, "200 K": 20.9, "298 K": 22.9, "600 K": 24.4, "1000 K": 24.7}, "isochoric_specific_heat_at_298_K_J_per_g_K": 0.354, "mean_on_site_force_constant_N_per_m": {"La": 117, "Ni": 60, "Ge": 269, "S": 114}, "rms_displacement_along_one_axis_at_298_K_Å": {"La": 0.089, "Ni": 0.106, "Ge": 0.086, "S": 0.096}, "rms_displacement_along_one_axis_at_0_K_Å": {"La": 0.037, "Ni": 0.05, "Ge": 0.04, "S": 0.053}, "rms_displacement_by_axis_at_298_K_Å": {"La": {"c": 0.094, "perpendicular to c": 0.086}, "Ni": {"c": 0.119, "perpendicular to c": 0.098}, "Ge": {"c": 0.077, "perpendicular to c": 0.091}, "S": {"c": 0.097, "perpendicular to c": 0.096}}}, "structure": {"cell": {"a": 10.337, "c": 5.851}, "sites": [["La", "3d", 0.1253, 0.3553, 0], ["La", "3d", 0.3545, 0.2277, 0.5008], ["Ni", "1a", 0, 0, 0.2329], ["Ge", "1b", "1/3", "2/3", 0.5802], ["Ge", "1c", "2/3", "1/3", 0.0862], ["S", "1b", "1/3", "2/3", 0.2082], ["S", "1c", "2/3", "1/3", 0.7137], ["S", "3d", 0.0857, 0.2374, 0.4669], ["S", "3d", 0.1074, 0.5869, 0.7278], ["S", "3d", 0.2378, 0.155, 0.0029], ["S", "3d", 0.5226, 0.1071, 0.2328]], "relaxed_in": "r²SCAN", "starting_structure": "a guess, made by putting other elements into another crystal's structure, and relaxing or resizing it with learned potentials"}, "ground_state": {"method": "r²SCAN", "program": "dft", "energy_above_hull_meV_per_atom": 0, "magnetic_order": "ferromagnetic", "kind_of_order_is_decided_in_this_method": false}, "notes_on_the_results": {"notes": ["The zone's boundary is listed only where a wave doubles the cell. The softest mode there has 71% of its kinetic energy on La and 21% on S, and moves the atoms mostly perpendicular to c. La moves furthest.", "The forces are those of its calculated ferromagnetic order at 0 K.", "The remaining notes are on the crystal's structure and ground state.", "The magnetic order is undecided, since the lowest states are too close to rank with confidence.", "The gap depends on the order: in r²SCAN and on the same k-points, another state, with opposed spins and no net moment, has a gap that is 0.11 eV wider.", "Without a U, the gap in r²SCAN of a compound with moments on an open d shell can be several times too narrow."]}, "run_times": {"this_property": ["r²SCAN single point, 208 runs (spin-polarised): from 27 s (23 atoms, 48 k-points) to 3.9 min (46 atoms, 24 k-points) on 16 vCPUs, summing to 5.4 h.", "PBEsol+U single point (23 atoms, 24 k-points, spin-polarised): 44 s on 4 vCPUs (Intel Xeon).", "PBEsol+U single point (23 atoms, 112 k-points, spin-polarised): 36 s on 16 vCPUs (Intel Xeon).", "PBEsol+U relaxation (23 atoms, 24 k-points, spin-polarised, 6 steps): 17 s on 16 vCPUs (AMD EPYC).", "PBEsol+U single point with band energies, 3 runs (23 atoms, 112 k-points, spin-polarised): from 23 s (bands at 21 k-points) to 38 s (bands at 45 k-points) on 16 vCPUs (AMD EPYC), summing to 90 s.", "PBEsol+U DFPT permittivity and Born charges with their ground state (23 atoms, 36 k-points, further k-points of its own for the field's response, spin-polarised): 7.4 min on 16 vCPUs (Intel Xeon).", "phonopy, phonon spectrum and thermal properties from given force constants (23 atoms): 7 s on 4 vCPUs (AMD EPYC).", "phonopy, phonon density of states from given force constants (23 atoms): 4 s on 4 vCPUs (AMD EPYC).", "phonopy, phonon dispersion from given force constants (23 atoms): 2 s on 4 vCPUs (AMD EPYC).", "Together these used 89 vCPU-hours."]}}